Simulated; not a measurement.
{"formula": "LaCe3Y2N6", "space_group": "C2/m", "property": "band gap", "method": {"name": "HSE06, without phonons or spin–orbit coupling", "program": "dft", "known_error": "In our tests HSE06 left no gap in two magnets that are measured to have one of about 1 eV or more."}, "notes": ["The calculation keeps the crystal's symmetry, so it could miss a gap that needs orbitals or charges to order, or atoms to pair.", "The remaining notes are on the crystal's structure and ground state.", "r²SCAN leaves the 4f electron of trivalent Ce at the Fermi level, which can make an insulator a metal. A partly filled 4f shell has several states in r²SCAN, and a calculation can end in one that is up to 0.1 eV per atom above the lowest.", "r²SCAN can give a metal moments that are too large, or that the real one lacks, and can choose the wrong order."], "caution": "The crystal's structure or ground state is in some doubt; see the notes after the results.", "values": {"band_gap_eV": 0.0, "sizes_of_the_largest_moments_within_atomic_spheres_μB": {"Ce": 0.83}}, "structure": {"cell": {"a": 6.196, "b": 10.73, "c": 6.179, "beta": 109.47}, "sites": [["La", "2a", 0, 0, 0], ["Ce", "2d", 0, 0.5, 0.5], ["Ce", "4h", 0, 0.1675, 0.5], ["Y", "4g", 0, 0.3336, 0], ["N", "4i", 0.2654, 0, 0.7503], ["N", "8j", 0.2417, 0.326, 0.7474]], "relaxed_in": "r²SCAN", "starting_structure": "a calculated one from the Alexandria database"}, "ground_state": {"method": "r²SCAN", "program": "dft", "energy_above_hull_meV_per_atom": 23, "band_gap_eV": 0.0, "magnetic_order": "antiferromagnetic", "kind_of_order_is_decided_in_this_method": false}, "notes_on_the_results": {"notes": ["The remaining notes are on the crystal's structure and ground state.", "The magnetic order is undecided, since the lowest states are too close to rank with confidence."]}, "run_times": {"this_property": ["HSE06 single point with band energies (24 atoms, 45 k-points, bands at 11 k-points, spin-polarised): 76 min on 16 vCPUs (Intel Xeon).", "HSE06 single point with band energies (24 atoms, 45 k-points, bands at 11 k-points, spin-polarised): 27 min on 32 vCPUs (Intel Xeon).", "PBEsol+U single point, 2 runs (24 atoms, 9 k-points, spin-polarised): 34 to 68 s each on 4 vCPUs (Intel Xeon).", "PBEsol+U single point (24 atoms, 9 k-points, spin-polarised): 53 s on 16 vCPUs (Intel Xeon).", "PBEsol+U search for the lowest filling of the orbitals (24 atoms, 9 k-points, spin-polarised, light settings): 2.3 min on 4 vCPUs (Intel Xeon).", "Together these used 35 vCPU-hours."]}}